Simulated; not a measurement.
{"material": "amorphous Al₅₂Hf₄₈ oxynitride with 11% N", "family": "amorphous high-κ oxides", "design": {"base": "Hf", "second": "Al", "second_percent": 52, "third": null, "third_percent": 0, "fourth": null, "fourth_percent": 0, "nitrogen": 11}, "nominal_atomic_percent": {"Al": 19.63, "Hf": 18.12, "N": 6.85, "O": 55.41}, "method": "One cell of this glass, which learned potentials quenched from the melt and DFT then relaxed. One cell's values scatter about the glass's. Springs kept the hot anions from pairing. So fast a quench leaves more disorder than a real glass has, and the composition may really crystallise or unmix. VASP then calculated the cells in r²SCAN+rVV10 at one k-point, without spin. A cell counts as relaxed if no force is over 0.15 eV/Å. A learned potential proposes how the ions follow a strain or a field, and directions in which it slides are pinned. That can leave one cell's modulus a fifth too high. The moduli are Voigt's averages, an upper bound. Neighbours are counted within 1.32 times the cation's usual distance to its three nearest anions, and their means are over the cations. The mean bond length averages each kind of bond's median. The formation energy is from the elements' crystals and molecules, whose runs had their own cutoff and k-meshes, with no correction. The electrons' responses are plain r²SCAN's. The spectrum is of independent electrons on a finer mesh, with the empty bands raised by HSE06's shift. Tauc's line is fitted where α is 30,000 to 200,000 per cm, and no gap is given where it ends well below the cells' lowest transitions. The index is at 633 nm, from ε∞ in a finite field, with that spectrum's dispersion.", "check_against_measurements": {"summary": "Against measurements on dense films and bulk glasses of oxides and oxynitrides, this method's mean error, and its root-mean-square error in a change, were: density 1% low and 5% (45 cases); Young's modulus 18% low and 21% (29 cases); index 1% high and 3% (34 cases); dielectric constant κ 3% low and 37% (76 cases); Tauc gap 13% low and 23% (31 cases, and 1 with no value). Over amorphous materials of all sorts, they were 1% high and 2% for 50 bond lengths, and 1% high and 13% for 53 coordination numbers. No formation energy or thermal conductivity was compared.", "properties": {"density": {"bar": "met", "least_change_taken_as_resolved": "12%"}, "Young's modulus": {"bar": "missed, with an error in a change of 21% (23% among films), against a bar of 11% and 64% for predicting no change", "least_change_taken_as_resolved": "26%"}, "refractive index": {"bar": "missed, with an error in a change of 4.1% among films, against a bar of 3.5% and 19% for predicting no change", "least_change_taken_as_resolved": "7%"}, "dielectric constant κ": {"bar": "missed, with an error in a change of 37% (45% among films), against a bar of 15% and 90% for predicting no change", "least_change_taken_as_resolved": "57%"}, "Tauc gap": {"bar": "missed, with an error in a change of 23%, against a bar of 9% and 39% for predicting no change", "least_change_taken_as_resolved": "26%"}, "mean bond length": {"bar": "missed, with an error in a change of 2.7% among films, against a bar of 2% and 22% for predicting no change", "least_change_taken_as_resolved": "4%"}, "mean coordination number": {"bar": "missed, with an error in a change of 13% (15% among films), against a bar of 10% and 69% for predicting no change", "least_change_taken_as_resolved": "17%"}}}, "atoms_in_the_cell": {"Al": 20, "Hf": 17, "N": 6, "O": 55}, "density_g_per_cm3": 6.521, "youngs_modulus_gpa": 156.132, "mean_coordination": 5.081, "mean_bond_length_angstrom": 1.961, "formation_energy_ev_per_atom": -3.239, "static_dielectric_constant": 14.689, "refractive_index": 1.956, "tauc_gap_ev": 4.492, "bulk_modulus_gpa": 132.153, "shear_modulus_gpa": 59.908, "electronic_dielectric_constant": 3.716, "hse06_gap_between_levels_at_gamma_ev": 4.457, "failures": [], "structure_from_the_learned_potential": {"cubic_cell_side_angstrom": 10.507, "positions_angstrom": {"Al": [[8.502, 0.508, 8.294], [6.585, 1.817, 1.538], [2.143, 8.38, 6.374], [6.478, 4.543, 2.145], [2.432, 6.644, 8.773], [0.221, 2.412, 8.497], [6.12, 1.746, 7.036], [2.133, 4.702, 1.689], [8.735, 3.235, 10.274], [5.715, 1.337, 4.066], [1.167, 2.3, 3.589], [5.426, 0.305, 9.411], [5.405, 8.038, 8.768], [4.247, 6.199, 0.456], [6.932, 5.461, 5.099], [8.658, 3.689, 6.24], [4.119, 3.978, 3.649], [10.4, 5.19, 10.252], [8.457, 9.444, 0.687], [4.028, 5.69, 6.333]], "Hf": [[2.3, 0.108, 9.531], [0.419, 0.25, 6.101], [6.175, 9.061, 5.367], [5.168, 9.176, 1.667], [6.931, 5.041, 8.21], [10.42, 8.41, 9.186], [1.099, 9.699, 2.282], [3.678, 1.648, 1.592], [8.805, 0.679, 3.202], [1.477, 4.017, 6.147], [3.581, 3.5, 8.997], [9.636, 4.628, 3.125], [9.731, 6.948, 6.099], [7.653, 6.51, 0.363], [8.364, 7.718, 3.213], [3.48, 1.246, 6.002], [3.519, 7.319, 3.575]], "N": [[5.07, 8.595, 3.727], [0.813, 0.586, 8.225], [1.648, 1.957, 5.396], [8.016, 5.79, 2.306], [8.542, 5.01, 9.747], [5.646, 0.567, 5.68]], "O": [[8.904, 9.848, 9.54], [0.725, 5.854, 6.568], [9.877, 6.661, 3.993], [1.844, 3.165, 8.018], [8.256, 4.203, 4.592], [9.27, 7.702, 0.215], [3.352, 4.477, 5.264], [0.085, 3.436, 10.051], [6.72, 0.676, 8.292], [5.812, 5.663, 0.923], [6.648, 6.834, 9.075], [3.127, 5.318, 7.802], [10.143, 3.162, 6.893], [5.436, 4.178, 9.11], [7.18, 3.132, 6.981], [5.755, 4.924, 3.825], [7.889, 0.54, 1.327], [0.727, 4.177, 4.246], [2.005, 0.912, 2.617], [3.021, 4.916, 0.131], [3.494, 10.193, 0.914], [8.924, 2.034, 9.032], [9.249, 7.838, 7.774], [8.997, 0.424, 6.61], [7.169, 8.387, 1.509], [5.754, 9.215, 10.065], [5.5, 8.415, 7.096], [4.229, 2.247, 4.285], [9.553, 9.352, 2.166], [2.812, 2.004, 10.261], [5.33, 0.59, 2.486], [2.615, 9.991, 5.956], [5.753, 5.547, 6.482], [0.45, 8.645, 5.902], [7.817, 9.608, 4.128], [5.143, 3.209, 2.097], [0.856, 6.446, 9.534], [2.475, 3.193, 2.502], [7.594, 3.255, 1.144], [9.966, 2.472, 2.87], [1.873, 8.258, 3.272], [0.075, 0.17, 4.024], [4.007, 7.131, 9.45], [8.335, 5.413, 6.677], [3.962, 7.581, 1.516], [0.434, 5.151, 1.497], [5.44, 1.516, 0.158], [4.455, 2.384, 7.426], [7.439, 7.202, 4.958], [7.219, 1.925, 3.446], [3.252, 7.166, 5.675], [3.951, 0.012, 8.498], [3.329, 5.461, 2.764], [1.049, 9.443, 0.23], [1.932, 8.24, 8.141]]}}, "structure_relaxed_by_dft": {"cubic_cell_side_angstrom": 10.494, "positions_angstrom": {"Al": [[8.49, 0.512, 8.276], [6.57, 1.819, 1.54], [2.143, 8.361, 6.36], [6.465, 4.545, 2.15], [2.427, 6.634, 8.757], [0.232, 2.403, 8.485], [6.118, 1.753, 7.021], [2.119, 4.692, 1.681], [8.739, 3.221, 10.271], [5.692, 1.34, 4.068], [1.165, 2.311, 3.584], [5.417, 0.317, 9.391], [5.397, 8.018, 8.758], [4.231, 6.191, 0.465], [6.919, 5.448, 5.095], [8.658, 3.682, 6.23], [4.105, 3.969, 3.641], [10.395, 5.18, 10.232], [8.443, 9.426, 0.676], [4.032, 5.682, 6.33]], "Hf": [[2.302, 0.114, 9.527], [0.429, 0.237, 6.072], [6.17, 9.034, 5.353], [5.16, 9.168, 1.661], [6.942, 5.03, 8.2], [10.416, 8.406, 9.175], [1.084, 9.687, 2.281], [3.666, 1.649, 1.601], [8.777, 0.663, 3.194], [1.484, 4.025, 6.148], [3.587, 3.497, 8.993], [9.611, 4.611, 3.116], [9.711, 6.946, 6.083], [7.641, 6.499, 0.356], [8.346, 7.706, 3.203], [3.469, 1.24, 6.038], [3.514, 7.29, 3.565]], "N": [[5.083, 8.558, 3.709], [0.825, 0.583, 8.208], [1.649, 1.948, 5.379], [7.992, 5.785, 2.313], [8.548, 4.998, 9.729], [5.628, 0.56, 5.681]], "O": [[8.891, 9.838, 9.522], [0.725, 5.857, 6.57], [9.861, 6.65, 3.981], [1.868, 3.129, 7.991], [8.234, 4.192, 4.589], [9.255, 7.698, 0.215], [3.346, 4.481, 5.252], [0.109, 3.426, 10.037], [6.715, 0.687, 8.282], [5.8, 5.663, 0.926], [6.646, 6.824, 9.063], [3.115, 5.303, 7.786], [10.146, 3.17, 6.893], [5.437, 4.192, 9.11], [7.184, 3.131, 6.98], [5.734, 4.925, 3.827], [7.864, 0.532, 1.321], [0.714, 4.171, 4.251], [1.97, 0.926, 2.586], [3.007, 4.907, 0.128], [3.477, 10.181, 0.916], [8.93, 2.024, 9.027], [9.231, 7.849, 7.755], [8.991, 0.447, 6.589], [7.154, 8.372, 1.492], [5.727, 9.209, 10.044], [5.488, 8.394, 7.086], [4.212, 2.251, 4.294], [9.526, 9.338, 2.159], [2.807, 2.01, 10.257], [5.308, 0.583, 2.496], [2.604, 9.972, 5.932], [5.754, 5.534, 6.48], [0.455, 8.623, 5.894], [7.805, 9.591, 4.136], [5.134, 3.202, 2.098], [0.86, 6.447, 9.529], [2.475, 3.199, 2.519], [7.591, 3.256, 1.153], [9.953, 2.457, 2.871], [1.885, 8.268, 3.282], [0.066, 0.135, 4.01], [4.004, 7.108, 9.436], [8.35, 5.404, 6.672], [3.953, 7.58, 1.512], [0.424, 5.14, 1.495], [5.423, 1.514, 0.162], [4.473, 2.411, 7.422], [7.446, 7.186, 4.969], [7.199, 1.914, 3.436], [3.26, 7.158, 5.665], [3.945, 0.045, 8.459], [3.331, 5.449, 2.735], [1.033, 9.443, 0.224], [1.935, 8.235, 8.132]]}}, "run_times": ["melt and quench on the learned potential PET-MAD-S 1.6 (with VASP's single points, to correct its pressure), 6 runs (98 to 101 atoms): 3,873 to 8,260 s each on 4 vCPUs (AMD EPYC, Intel Xeon).", "r²SCAN+rVV10 relaxation in VASP, 6 runs (98 to 101 atoms): 258 to 705 s each on 16 vCPUs (AMD EPYC, Intel Xeon).", "r²SCAN response to a field in VASP, 4 runs (98 atoms): 702 to 3,566 s each on 16 vCPUs (AMD EPYC, Intel Xeon).", "r²SCAN+rVV10 force constants in VASP, 4 runs (98 atoms): 604 to 1,747 s each on 16 vCPUs (AMD EPYC).", "r²SCAN+rVV10 elastic constants in VASP, 6 runs (98 to 101 atoms): 697 to 1,368 s each on 16 vCPUs (AMD EPYC).", "HSE06 levels in VASP, 4 runs (98 atoms): 117 to 228 s each on 16 vCPUs (AMD EPYC, Intel Xeon).", "r²SCAN optical spectrum in VASP, 4 runs (98 atoms): 481 to 700 s each on 16 vCPUs (AMD EPYC)."]}